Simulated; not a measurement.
{"formula": "LiPd6Pt", "space_group": "Fm-3m", "property": "magnetic ground state among collinear orders", "method": {"name": "r²SCAN", "program": "dft", "known_error": "On metals with no moment on V to Ni or in an f shell in our tests, it told rightly whether a magnet has a net moment or is an antiferromagnet in 4 of 7, gave moments to 7 of 18 that have no magnetic order, and made weak magnets' moments several times too large. Its competing phases and elements may have used any of our builds. Put on one zero, their energies agreed within 0.13 meV per atom in nine of ten, but about one magnetic run in fifty ended in another state."}, "notes": ["The moments are spins alone, and a site's is that within a sphere whose radius is about 0.4 of its atom's shortest bond.", "The values with spin–orbit coupling rest on a further run, with no atom moved and the spins started along c. All the others leave it out."], "caution": "Some of these results are doubtful; see the notes after them.", "values": {"magnetic_order": "ferromagnetic", "kind_of_order_is_decided_in_this_method": false, "net_moment_μB_per_formula_unit": 1.1, "magnetisation_T": 0.11, "site_moments_μB": {"Pd": 0.18, "Pt": 0.12}, "spin_polarisation_at_fermi_level_percent": -5, "with_spin_orbit": {"sizes_of_spin_moments_μB": {"Pd": 0.16, "Pt": 0.11}, "net_spin_moment_μB_per_formula_unit": 1.02}, "without_it_on_the_same_k_points": {"sizes_of_spin_moments_μB": {"Pd": 0.24, "Pt": 0.2}, "net_spin_moment_μB_per_formula_unit": 1.51}, "list_of_orders": [{"order": "parallel spins", "energy_meV_per_magnetic_atom": 0}, {"order": "no moments", "energy_meV_per_magnetic_atom": 5.1}]}, "structure": {"cell": {"a": 7.76}, "sites": [["Li", "4a", 0, 0, 0], ["Pd", "24d", 0, 0.25, 0.25], ["Pt", "4b", 0.5, 0.5, 0.5]], "relaxed_in": "r²SCAN", "starting_structure": "a calculated one from the Open Quantum Materials Database"}, "ground_state": {"method": "r²SCAN", "program": "dft", "energy_above_hull_meV_per_atom": 0}, "notes_on_the_results": {"notes": ["By their coarse meshes of k-points, the list's energies can be several meV off.", "The polarisation is averaged over about 0.1 eV, and is negative since it favours the minority spin.", "The magnetic order is undecided, since the lowest states are too close to rank with confidence. One of them has no moments, and the values are for another. DFT often gives a metal weak moments that the real one lacks, so this one's may not be real.", "This is the lowest state found from 11 collinear starts. The list's distances and energies, per Pd or Pt atom, are from rougher runs with fewer k-points, on the structure relaxed from parallel spins. With the full k-points, and relaxed only where that promised a gain, the best other state lies 0.3 meV per Pd or Pt atom higher.", "Its states at the Fermi level have no value with spin–orbit coupling, since the ground state and the further runs with it and without it don't all have the same net moment, which may or may not be the coupling's doing."]}}